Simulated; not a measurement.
{"formula": "C3H14AgClN6OS3", "space_group": "P-1", "property": "refractive index and optical absorption", "method": {"name": "r²SCAN+rVV10 by independent particles, moved to HSE06's gap, without excitons, local fields, phonons or spin–orbit coupling", "program": "dft", "known_error": "In our tests on three crystals of molecules or rare-gas atoms the refractive index was 6 to 9% too high, partly because their relaxed cells are denser than the measured ones."}, "notes": ["Local fields, which are strong in a molecule or a molecular ion, would lower the index most along its bonds, and can halve the birefringence, though they hardly changed a carbonate's.", "The onsets rest on HSE06's gap, which is too narrow in such crystals, and leave out excitons, which lower a real edge and so take back much of that error, or reverse it. In our two tests, that gap lay 0.3 and 0.4 eV above the measured edge of absorption.", "Coordinates of k are in the reciprocal axes of the conventional cell.", "The remaining notes are on the crystal's structure and ground state.", "r²SCAN+rVV10 puts Cu's and Ag's filled d levels too high, so such a compound's gap is typically 0.6 to 1.1 eV too narrow, and can close."], "structure": {"cell": {"a": 6.051, "b": 9.963, "c": 10.865, "alpha": 99.47, "beta": 91.95, "gamma": 103.15}, "sites": [["Ag", "2i", 0.1229, 0.0307, 0.3886], ["C", "2i", 0.0832, 0.6866, 0.4571], ["C", "2i", 0.1926, 0.1938, 0.1433], ["C", "2i", 0.3853, 0.8115, 0.2064], ["O", "2i", 0.4856, 0.5283, 0.6312], ["N", "2i", 0.1081, 0.5843, 0.3673], ["N", "2i", 0.1772, 0.314, 0.1087], ["N", "2i", 0.1904, 0.7947, 0.1385], ["N", "2i", 0.2169, 0.7194, 0.5616], ["N", "2i", 0.3938, 0.1611, 0.141], ["N", "2i", 0.4821, 0.2758, 0.8288], ["H", "2i", 0.0092, 0.5639, 0.2862], ["H", "2i", 0.0304, 0.3466, 0.1161], ["H", "2i", 0.0955, 0.8669, 0.1548], ["H", "2i", 0.148, 0.7177, 0.0625], ["H", "2i", 0.1851, 0.7903, 0.6331], ["H", "2i", 0.2374, 0.5344, 0.3726], ["H", "2i", 0.3156, 0.379, 0.0831], ["H", "2i", 0.3316, 0.6623, 0.5782], ["H", "2i", 0.3418, 0.2718, 0.7736], ["H", "2i", 0.3892, 0.4372, 0.592], ["H", "2i", 0.418, 0.0798, 0.1806], ["H", "2i", 0.4396, 0.538, 0.7169], ["H", "2i", 0.4717, 0.6476, 0.095], ["H", "2i", 0.4661, 0.7684, 0.8766], ["S", "2i", 0.0469, 0.915, 0.8159], ["S", "2i", 0.1295, 0.2271, 0.5665], ["S", "2i", 0.4705, 0.9399, 0.3357], ["Cl", "2i", 0.2592, 0.543, 0.8961]], "relaxed_in": "r²SCAN+rVV10", "starting_structure": "a measured one from the Crystallography Open Database"}, "values": {"refractive_index_at_long_wavelengths": 1.82, "electronic_permittivity": 3.33, "refractive_index_at_589_nm": 1.87, "refractive_index_at_589_nm_by_polarisation": {"at 42° from c": 1.8, "at 48° from c": 1.87, "at 36° from b": 1.94}, "birefringence_at_long_wavelengths": 0.129, "birefringence_at_589_nm": 0.139, "abbe_number": 25, "onset_of_direct_absorption_at_1_per_μm_eV": 4.15, "onset_above_band_gap_eV": 0.04, "onset_of_direct_absorption_at_10_per_μm_eV": 4.59, "direct_absorption_at_589_nm_per_μm": 0, "efficiency_of_an_ideal_solar_cell_0.5_μm_thick_by_direct_absorption_percent": 0.0}, "ground_state": {"method": "r²SCAN+rVV10", "program": "dft", "energy_above_hull_meV_per_atom": 40, "magnetic_order": "none"}, "notes_on_the_results": {"notes": ["Every transition is moved up by 0.87 eV, which makes the least direct gap 4.12 eV, as in HSE06. That is also its band gap, to within 0.02 eV.", "The transition across r²SCAN+rVV10's least direct gap, at the zone-boundary point k = (0.5, 0, −0.5), is weak: its Kane energy 2|p|²/m is 0.11 eV, as a mean over polarisations. The first transition at that point whose mean Kane energy is 1 eV or more lies 1.32 eV higher.", "Some polarisation reaches 1 per μm at 4.12 eV, and at 4.54 eV all of them do, a spread of 0.42 eV. The first polarisation lies at 40° from a and the last at 25° from a, 58° apart. In between, the strongest absorption falls back to 1.6 per μm, at 4.38 eV.", "Up to 11 eV, the mean ε₂, smoothed by 0.1 eV, has a peak of 3.9 at 6.9 eV."]}, "run_times": {"this_property": ["HSE06 single point with band energies (58 atoms, 12 k-points, bands at 6 k-points): 38 s on 32 vCPUs (Intel Xeon).", "r²SCAN+rVV10 single point with independent-particle optics (58 atoms, 30 k-points, 253 bands, k·p interpolation between the k-points): 74 s on 16 vCPUs (Intel Xeon).", "r²SCAN+rVV10 single point with independent-particle optics (58 atoms, 30 k-points, 1 k-point for the optics, 83 empty bands): 57 s on 16 vCPUs (Intel Xeon).", "Together these used 55 vCPU-minutes."]}}